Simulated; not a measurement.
{"material": "amorphous La₆₉Sr₃₁ oxide", "family": "amorphous high-κ oxides", "design": {"base": "La", "second": "Sr", "second_percent": 31, "third": null, "third_percent": 0, "fourth": null, "fourth_percent": 0, "nitrogen": 0}, "nominal_atomic_percent": {"La": 29.42, "O": 57.36, "Sr": 13.22}, "method": "One cell of this glass, which learned potentials quenched from the melt and DFT then relaxed. One cell's values scatter about the glass's. Springs kept the hot anions from pairing. So fast a quench leaves more disorder than a real glass has, and the composition may really crystallise or unmix. VASP then calculated the cells in r²SCAN+rVV10 at one k-point, without spin. A cell counts as relaxed if no force is over 0.15 eV/Å. A learned potential proposes how the ions follow a strain or a field, and directions in which it slides are pinned. That can leave one cell's modulus a fifth too high. The moduli are Voigt's averages, an upper bound. Neighbours are counted within 1.32 times the cation's usual distance to its three nearest anions, and their means are over the cations. The mean bond length averages each kind of bond's median. The formation energy is from the elements' crystals and molecules, whose runs had their own cutoff and k-meshes, with no correction. The electrons' responses are plain r²SCAN's. The spectrum is of independent electrons on a finer mesh, with the empty bands raised by HSE06's shift. Tauc's line is fitted where α is 30,000 to 200,000 per cm, and no gap is given where it ends well below the cells' lowest transitions. The index is at 633 nm, from ε∞ in a finite field, with that spectrum's dispersion.", "check_against_measurements": {"summary": "Against measurements on dense films and bulk glasses of oxides and oxynitrides, this method's mean error, and its root-mean-square error in a change, were: density 1% low and 5% (45 cases); Young's modulus 18% low and 21% (29 cases); index 1% high and 3% (34 cases); dielectric constant κ 3% low and 37% (76 cases); Tauc gap 13% low and 23% (31 cases, and 1 with no value). Over amorphous materials of all sorts, they were 1% high and 2% for 50 bond lengths, and 1% high and 13% for 53 coordination numbers. No formation energy or thermal conductivity was compared.", "properties": {"density": {"bar": "met", "least_change_taken_as_resolved": "12%"}, "Young's modulus": {"bar": "missed, with an error in a change of 21% (23% among films), against a bar of 11% and 64% for predicting no change", "least_change_taken_as_resolved": "26%"}, "refractive index": {"bar": "missed, with an error in a change of 4.1% among films, against a bar of 3.5% and 19% for predicting no change", "least_change_taken_as_resolved": "7%"}, "dielectric constant κ": {"bar": "missed, with an error in a change of 37% (45% among films), against a bar of 15% and 90% for predicting no change", "least_change_taken_as_resolved": "57%"}, "Tauc gap": {"bar": "missed, with an error in a change of 23%, against a bar of 9% and 39% for predicting no change", "least_change_taken_as_resolved": "26%"}, "mean bond length": {"bar": "missed, with an error in a change of 2.7% among films, against a bar of 2% and 22% for predicting no change", "least_change_taken_as_resolved": "4%"}, "mean coordination number": {"bar": "missed, with an error in a change of 13% (15% among films), against a bar of 10% and 69% for predicting no change", "least_change_taken_as_resolved": "17%"}}}, "known_limit": "In the comparison with measurements, five of nine films with much La or Zr had a calculated κ of 1.6 to 1.8 times the measured one, though two of LaLuO₃ had a third too little. So a rise in κ that comes from adding either may not be real.", "atoms_in_the_cell": {"La": 30, "O": 59, "Sr": 14}, "density_g_per_cm3": 5.582, "youngs_modulus_gpa": 66.961, "mean_coordination": 5.864, "mean_bond_length_angstrom": 2.458, "formation_energy_ev_per_atom": -3.447, "static_dielectric_constant": 20.318, "refractive_index": 1.999, "tauc_gap_ev": 4.249, "bulk_modulus_gpa": 69.163, "shear_modulus_gpa": 25.011, "electronic_dielectric_constant": 3.858, "hse06_gap_between_levels_at_gamma_ev": 4.089, "failures": [], "structure_from_the_learned_potential": {"cubic_cell_side_angstrom": 12.373, "positions_angstrom": {"La": [[12.223, 4.693, 5.696], [0.702, 1.985, 3.258], [3.328, 1.828, 6.168], [0.771, 11.466, 5.982], [4.813, 11.404, 0.05], [6.294, 5.434, 4.272], [0.265, 3.471, 12.35], [0.071, 6.254, 2.215], [3.22, 5.352, 7.324], [6.844, 3.194, 0.218], [9.329, 3.6, 9.418], [6.779, 7.081, 0.819], [3.364, 5.79, 0.371], [7.08, 0.496, 9.74], [3.648, 2.179, 1.028], [9.683, 9.674, 0.53], [9.607, 1.809, 6.171], [0.955, 12.249, 12.122], [9.1, 10.542, 6.141], [5.98, 5.677, 9.801], [5.689, 11.643, 6.727], [7.385, 10.7, 3.142], [6.659, 1.692, 3.568], [0.274, 2.218, 8.836], [3.71, 2.511, 9.868], [9.514, 4.01, 2.948], [3.258, 4.357, 3.719], [7.976, 9.475, 9.772], [5.689, 8.109, 6.704], [8.928, 6.638, 7.597]], "O": [[4.592, 9.906, 7.799], [7.578, 5.204, 11.699], [2.878, 12.324, 1.107], [0.679, 10.346, 8.058], [4.331, 6.899, 8.5], [4.521, 4.051, 11.716], [5.501, 1.191, 5.466], [2.179, 1.143, 8.172], [11.903, 0.575, 10.367], [1.474, 5.779, 4.123], [4.8, 4.079, 8.602], [2.833, 10.413, 11.131], [7.579, 6.876, 5.54], [1.057, 6.161, 11.934], [4.404, 6.715, 5.445], [7.839, 5.757, 2.524], [7.712, 8.797, 2.007], [5.216, 1.02, 8.456], [4.506, 6.119, 2.406], [10.848, 5.783, 4.122], [5.293, 1.17, 11.721], [4.921, 7.165, 11.664], [0.831, 6.185, 7.247], [6.113, 10.58, 10.691], [10.973, 2.533, 4.242], [7.675, 4.818, 8.337], [0.487, 12.116, 3.699], [7.762, 3.44, 4.794], [5.419, 3.205, 2.277], [8.399, 8.1, 11.68], [9.937, 9.982, 4.015], [8.384, 2.307, 1.798], [3.096, 11.885, 5.876], [10.859, 12.194, 6.697], [9.33, 11.037, 10.847], [5.541, 11.873, 2.354], [4.497, 3.938, 5.647], [10.835, 7.804, 1.576], [6.775, 9.99, 5.388], [0.952, 9.359, 5.068], [10.967, 3.344, 7.424], [11.97, 1.45, 1.147], [10.209, 6.017, 9.41], [1.571, 8.129, 2.012], [8.235, 2.137, 10.994], [8.315, 1.878, 8.1], [1.918, 3.929, 8.977], [7.078, 7.617, 8.617], [7.72, 11.224, 8.05], [8.417, 0.204, 4.673], [9.92, 8.912, 7.654], [8.933, 11.586, 1.552], [11.505, 3.645, 10.418], [2.005, 3.95, 1.644], [10.997, 4.638, 1.189], [1.496, 3.12, 5.333], [2.027, 2.016, 11.541], [3.052, 1.837, 3.458], [12.041, 10.432, 0.468]], "Sr": [[12.32, 8.359, 6.994], [6.405, 3.075, 7.075], [2.717, 7.827, 4.092], [9.817, 0.808, 12.229], [2.772, 11.283, 8.727], [1.198, 8.705, 12.161], [12.225, 9.728, 2.92], [4.424, 8.829, 9.983], [10.982, 11.222, 9.031], [9.214, 7.58, 3.607], [3.341, 11.861, 3.426], [9.871, 6.151, 11.856], [10.33, 0.173, 3.177], [0.264, 5.653, 9.564]]}}, "structure_relaxed_by_dft": {"cubic_cell_side_angstrom": 12.354, "positions_angstrom": {"La": [[12.199, 4.686, 5.687], [0.703, 1.971, 3.258], [3.325, 1.823, 6.166], [0.773, 11.439, 5.987], [4.792, 11.364, 0.057], [6.282, 5.424, 4.264], [0.267, 3.444, 12.326], [0.072, 6.259, 2.21], [3.207, 5.358, 7.287], [6.856, 3.185, 0.224], [9.3, 3.601, 9.416], [6.812, 7.044, 0.782], [3.369, 5.793, 0.364], [7.08, 0.471, 9.748], [3.638, 2.157, 1.029], [9.654, 9.667, 0.536], [9.577, 1.833, 6.164], [0.969, 12.213, 12.069], [9.078, 10.556, 6.14], [5.955, 5.66, 9.772], [5.676, 11.625, 6.725], [7.374, 10.684, 3.142], [6.643, 1.695, 3.559], [0.257, 2.215, 8.802], [3.705, 2.516, 9.839], [9.5, 4.019, 2.958], [3.248, 4.344, 3.712], [7.972, 9.442, 9.743], [5.686, 8.093, 6.696], [8.913, 6.614, 7.573]], "O": [[4.587, 9.882, 7.782], [7.61, 5.173, 11.651], [2.857, 12.291, 1.118], [0.656, 10.289, 8.069], [4.289, 6.894, 8.496], [4.541, 4.058, 11.664], [5.489, 1.168, 5.449], [2.146, 1.116, 8.173], [11.855, 0.604, 10.346], [1.469, 5.772, 4.115], [4.781, 4.074, 8.555], [2.809, 10.405, 11.108], [7.56, 6.862, 5.53], [1.042, 6.169, 11.916], [4.404, 6.699, 5.432], [7.828, 5.738, 2.515], [7.68, 8.781, 1.996], [5.206, 1.019, 8.451], [4.48, 6.113, 2.4], [10.831, 5.8, 4.132], [5.283, 1.155, 11.719], [4.935, 7.169, 11.659], [0.838, 6.185, 7.228], [6.1, 10.57, 10.664], [10.966, 2.573, 4.254], [7.654, 4.806, 8.31], [0.485, 12.099, 3.714], [7.748, 3.423, 4.789], [5.411, 3.202, 2.253], [8.438, 8.076, 11.649], [9.931, 9.979, 4.018], [8.379, 2.298, 1.834], [3.089, 11.859, 5.894], [10.856, 12.218, 6.698], [9.297, 11.03, 10.833], [5.508, 11.815, 2.359], [4.506, 3.918, 5.615], [10.819, 7.81, 1.597], [6.755, 9.971, 5.379], [0.967, 9.345, 5.043], [10.923, 3.372, 7.419], [11.977, 1.429, 1.148], [10.206, 6.048, 9.383], [1.595, 8.144, 2.005], [8.231, 2.12, 10.992], [8.307, 1.871, 8.103], [1.906, 3.91, 8.938], [7.053, 7.592, 8.606], [7.715, 11.2, 8.046], [8.401, 0.209, 4.679], [9.872, 8.917, 7.652], [8.92, 11.578, 1.564], [11.473, 3.669, 10.408], [2.013, 3.944, 1.627], [11.003, 4.624, 1.217], [1.498, 3.119, 5.355], [2.035, 2.009, 11.52], [3.051, 1.811, 3.477], [12.001, 10.416, 0.436]], "Sr": [[12.268, 8.336, 6.944], [6.391, 3.054, 7.07], [2.727, 7.813, 4.087], [9.835, 0.787, 12.196], [2.767, 11.254, 8.703], [1.198, 8.695, 12.137], [12.209, 9.738, 2.906], [4.431, 8.823, 9.967], [10.947, 11.215, 9.017], [9.196, 7.583, 3.616], [3.318, 11.81, 3.438], [9.898, 6.124, 11.826], [10.304, 0.199, 3.178], [0.273, 5.641, 9.534]]}}, "run_times": ["melt and quench on the learned potential PET-MAD-S 1.6 (with VASP's single points, to correct its pressure), 6 runs (101 to 103 atoms): 8,619 to 22,891 s each on 4 vCPUs (AMD EPYC).", "r²SCAN+rVV10 relaxation in VASP, 5 runs (101 to 103 atoms): 791 to 1,889 s each on 16 vCPUs (AMD EPYC, Intel Xeon).", "r²SCAN response to a field in VASP, 3 runs (101 to 103 atoms): 4,173 to 5,760 s each on 16 vCPUs (AMD EPYC).", "r²SCAN+rVV10 force constants in VASP, 3 runs (101 to 103 atoms): 1,142 to 1,441 s each on 16 vCPUs (Intel Xeon).", "r²SCAN+rVV10 elastic constants in VASP, 5 runs (101 to 103 atoms): 2,040 to 2,819 s each on 16 vCPUs (AMD EPYC, Intel Xeon).", "HSE06 levels in VASP, 3 runs (101 to 103 atoms): 634 to 954 s each on 16 vCPUs (AMD EPYC).", "r²SCAN optical spectrum in VASP, 3 runs (101 to 103 atoms): 1,880 to 2,337 s each on 16 vCPUs (AMD EPYC).", "r²SCAN response to a field in VASP (again, by damped steps, as the Born charges had missed their sum rule), 2 runs (101 to 103 atoms): 6,143 to 6,971 s each on 16 vCPUs (AMD EPYC)."]}